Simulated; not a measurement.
{"formula": "Pt2AuB2", "space_group": "I4/mmm", "property": "Mössbauer parameters", "of": {"nucleus": "197Au"}, "method": {"name": "r²SCAN", "program": "dft", "known_error": "Those of linear gold(I) were 11 to 38% too small, and those of square-planar gold(III) up to 1.9 mm/s off, most of all where the measured one is near zero."}, "notes": ["Spin–orbit coupling is left out, which can move the gradients at and beside Pt and Au. In our tests it moved some heavy elements' by next to nothing, and Bi's in Bi₂Se₃ by over half."], "structure": {"cell": {"a": 3.179, "c": 12.72}, "sites": [["Pt", "4e", 0, 0, 0.3605], ["Au", "2a", 0, 0, 0], ["B", "4d", 0, 0.5, 0.25]], "relaxed_in": "r²SCAN", "starting_structure": "a calculated one from the Alexandria database"}, "values": {"sites": {"Au": {"isomer_shift_mm_per_s": null, "quadrupole_splitting_mm_per_s": 1.71, "Vzz_1e21_V_per_m2": 16.1, "asymmetry": 0, "Vzz_axis": "along c"}}}, "ground_state": {"method": "r²SCAN", "program": "dft", "energy_above_hull_meV_per_atom": 15, "magnetic_order": "none"}, "notes_on_the_results": {"notes": ["The parameters are for atoms at rest. Velocities are for the γ ray of 77.3 keV. The splitting has the sign of eQVzz, for the ground level's tabulated quadrupole moment Q of +547 mb (Stone, IAEA, INDC(NDS)-0833, 2021).", "At Au the isomer shift comes out as +1.26 mm/s.", "By Löwdin's projections in the DFT code, Au's d orbitals hold 9.70 electrons, and dxy + dx²−y² − (dxz + dyz)/2 − dz² is +0.02, with z along the axis of Vzz. These counts move charge from anions to cations, so they compare only between sites with like neighbours, and to about 0.03 electron. A positive imbalance makes Vzz more positive, but uneven p orbitals, which aren't counted, often outweigh it.", "The isomer shift is against a source in Pt, from the density at the nucleus by a straight line that is fitted to the measured shifts of 12 sites. It misses those by nearly a fifth of their range, so the shift isn't given as a value."]}, "run_times": {"this_property": ["r²SCAN single point with electric field gradients (5 atoms, 6,561 k-points): 23 s on 4 vCPUs (Intel Xeon).", "r²SCAN single point with electric field gradients on a coarser k-mesh as a check (5 atoms, 3,087 k-points): 17 s on 4 vCPUs (Intel Xeon).", "r²SCAN single point (5 atoms, 1,600 k-points): 12 s on 4 vCPUs (AMD EPYC).", "Together these used 3.5 vCPU-minutes."]}}